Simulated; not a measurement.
{"formula": "Y2Au2Al", "space_group": "P4/mbm", "property": "plasma frequency and Fermi velocity", "method": {"name": "r²SCAN", "program": "The DFT code and BoltzTraP2 26.3.1", "known_error": "In our tests on 28 metals, its plasma frequencies missed the measured ones by 13% in the median and were mostly too high, most of all in the magnets Fe and FeSn, at 1.7 and 2.6 times the measured."}, "notes": ["BoltzTraP2 interpolated the bands from 616 irreducible k-points. The sums over the Fermi surface are at 300 K, without spin–orbit coupling. The plasma frequency is Drude's, unscreened. All electrons are taken to have one mean free path λ, which isn't calculated. Correlations that make electrons heavier are left out."], "values": {"plasma_frequency_eV": 4.36, "rms_fermi_velocity_1e5_m_per_s": 5.07, "resistivity_times_mean_free_path_1e-16_ohm_m2": 14.2, "lowest_plasma_frequency_eV": 3.67, "highest_plasma_frequency_eV": 5.48, "resistivity_times_mean_free_path_along_best_axis_1e-16_ohm_m2": 8.56, "resistivity_times_mean_free_path_along_worst_axis_1e-16_ohm_m2": 21.3}, "structure": {"cell": {"a": 7.609, "c": 3.897}, "sites": [["Y", "4g", 0.1707, 0.6707, 0], ["Au", "4h", 0.3669, 0.8669, 0.5], ["Al", "2b", 0, 0, 0.5]], "relaxed_in": "r²SCAN", "starting_structure": "a calculated one from the Alexandria database"}, "ground_state": {"method": "r²SCAN", "program": "dft", "energy_above_hull_meV_per_atom": 100, "magnetic_order": "none"}, "notes_on_the_results": {"notes": ["The plasma frequency is 3.67 eV in the ab plane and 5.48 along c, with a root mean square of 4.36. On their own k-mesh, these sums have 0.64 states per eV and atom at the Fermi level.", "The resistivity times λ is 21.3 × 10⁻¹⁶ Ω m² in the ab plane and 8.56 along c, with a harmonic mean of 14.2."]}, "run_times": {"this_property": ["r²SCAN single point with band energies (10 atoms, 192 k-points, bands at 48 k-points): 32 s on 4 vCPUs (Intel Xeon).", "r²SCAN single point with band energies, 6 runs (10 atoms, 192 k-points): from 8 s (bands at 240 k-points) to 23 s (bands at 320 k-points) on 16 vCPUs, summing to 73 s.", "BoltzTraP2, band interpolation and Boltzmann transport, 4 runs (10 atoms, 9 bands): from 6 s (48 irreducible k-points) to 11 s (616 irreducible k-points) on 4 vCPUs (AMD EPYC), summing to 35 s.", "Together these used 24 vCPU-minutes."]}}